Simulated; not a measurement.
{"formula": "MgGa2SnN4", "space_group": "I-42m", "property": "Raman spectrum", "method": {"name": "harmonic modes at Γ, from force constants, Born charges and Raman tensors by perturbation theory in r²SCAN, with Placzek's formula for a powder's areas at 532 nm and 300 K, off resonance", "program": "The DFT code, with our own scripts for the modes, their symmetries and their areas", "known_error": "In our tests on 40 insulators, half of 110 measured Raman lines were met within 1.4%, and nine in ten within 7%; the line of largest area was the one that is measured strongest in 8 of 10 crystals (whose spectra we took from memory), and no efficiency was set against a measured one."}, "notes": ["Strongest means of largest area. Widths aren't calculated, and a narrow line may stand taller.", "Only a few kinds of bond are examined in naming a mode's motion, so it may also stretch others.", "Stability away from Γ wasn't calculated.", "The values leave out spin–orbit coupling.", "The remaining notes are on the crystal's structure and ground state.", "The gap in r²SCAN is typically 20 to 30% too narrow, by our tests."], "caution": "Some of these results are doubtful; see the notes after them.", "values": {"lines_allowed_by_symmetry": 14, "strongest_line_cm-1": 668, "strongest_line_percent_of_area": 43, "strongest_line_efficiency_1e-9_per_cm_per_sr": 330, "total_efficiency_1e-9_per_cm_per_sr": 770, "lines": [{"frequency_cm-1": 177, "symmetry": "E", "area_percent_of_strongest": 9, "kinetic_energy_and_motion": "Sn 46%, Ga 46%"}, {"frequency_cm-1": 202, "symmetry": "B1", "area_percent_of_strongest": "<1", "kinetic_energy_and_motion": "Ga 97%"}, {"frequency_cm-1": 224, "symmetry": "B2", "area_percent_of_strongest": 2, "kinetic_energy_and_motion": "Sn 51%, Mg 29%"}, {"frequency_cm-1": 251, "symmetry": "E", "area_percent_of_strongest": 5, "kinetic_energy_and_motion": "Ga 85%"}, {"frequency_cm-1": 332, "symmetry": "E", "area_percent_of_strongest": 4, "kinetic_energy_and_motion": "Mg 62%"}, {"frequency_cm-1": 362, "symmetry": "B2", "area_percent_of_strongest": 1, "kinetic_energy_and_motion": "Ga 43%, Mg 43%"}, {"frequency_cm-1": 521, "symmetry": "E", "area_percent_of_strongest": 28, "kinetic_energy_and_motion": "N 83%; stretches Ga–N"}, {"frequency_cm-1": 534, "symmetry": "B2", "area_percent_of_strongest": 14, "kinetic_energy_and_motion": "N 75%, Mg 18%; stretches Mg–N and Ga–N"}, {"frequency_cm-1": 549, "symmetry": "E", "area_percent_of_strongest": "<1", "kinetic_energy_and_motion": "N 82%, Mg 16%; stretches Mg–N"}, {"frequency_cm-1": 561, "symmetry": "A1", "area_percent_of_strongest": 34, "kinetic_energy_and_motion": "N 100%; stretches Mg–N"}, {"frequency_cm-1": 612, "symmetry": "B1", "area_percent_of_strongest": 1, "kinetic_energy_and_motion": "N 97%; stretches Ga–N"}, {"frequency_cm-1": 620, "symmetry": "E", "area_percent_of_strongest": 27, "kinetic_energy_and_motion": "N 95%"}, {"frequency_cm-1": 655, "symmetry": "B2", "area_percent_of_strongest": 10, "kinetic_energy_and_motion": "N 93%"}, {"frequency_cm-1": 668, "symmetry": "A1", "area_percent_of_strongest": 100, "kinetic_energy_and_motion": "N 100%"}], "optical_modes_by_where_symmetry_allows_them": {"Raman": "2A1 + 2B1", "Raman and infrared": "4B2 + 6E", "neither Raman nor infrared": "A2"}, "mean_electronic_permittivity": 5.73}, "structure": {"cell": {"a": 4.642, "c": 9.333}, "sites": [["Mg", "2a", 0, 0, 0], ["Ga", "4d", 0, 0.5, 0.25], ["Sn", "2b", 0, 0, 0.5], ["N", "8i", 0.2499, 0.2499, 0.1336]], "relaxed_in": "r²SCAN", "starting_structure": "a calculated one from the Alexandria database"}, "ground_state": {"method": "r²SCAN", "program": "dft", "energy_above_hull_meV_per_atom": 44, "magnetic_order": "none"}, "notes_on_the_results": {"notes": ["In the vibration at 668 cm⁻¹, with the largest move of an atom taken as 0.1 Å, the first-order changes of length include +0.05 Å for Ga–N (1.97 Å long) and −0.09 Å for Sn–N (2.06 Å long).", "With a least direct gap of only 1.65 eV in r²SCAN, the Raman strengths are rough, and in our test a gap of 1.2 eV gave ZnO the wrong strongest line. They grow fast as a gap narrows, so any error in the gap shows in them, and a laser of 2.33 eV that is near the real gap, or above it, gives other strengths, by resonance.", "Polar modes are given at their transverse frequencies, with only the Raman area that is scattered within about 15 cm⁻¹ of those. Their longitudinal and oblique waves scatter at other frequencies, up to 720 cm⁻¹, and are left out of the lines, the total and the shares."]}, "run_times": {"this_property": ["r²SCAN DFPT Γ-point phonons, permittivity and Born charges with their ground state (8 atoms, 128 k-points, further k-points of its own for the field's response): 4 s on one H100 GPU.", "r²SCAN DFPT Raman tensors and χ⁽²⁾ with their ground state (8 atoms, 5×5×5 k-mesh, 9×9×9 k-mesh for the density and further k-points of its own for the field's response): 94 s on 16 vCPUs (AMD EPYC).", "Together these used 25 vCPU-minutes and 4 s of an H100."]}}